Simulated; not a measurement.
{"fragment": "CH2CHCHCH", "formula": "C4H5", "face": "Ru(10-15)", "about": "Part of a network of reactions for the thermal atomic layer deposition of Ru on itself. The slab was cut from the crystal at rev-vdW-DF2's lattice (a = 2.711, c = 4.276 Å), and is 7.2 Å thick, with its lowest 50% of atoms held. It has narrow (0001) terraces, between steps of both close-packed sorts. In rev-vdW-DF2's tests of this slab with Cl, CO and an adatom, a finer k-mesh than the energies' moved an energy of adsorption by up to 0.01 eV (0.6%), a wider cell (where the site was the same) by 0.01 eV (0.6%), and more held layers by 0.13 eV (7.0%), where the percentages are of those energies' mean size.", "method": "Plane-wave PAW DFT. rev-vdW-DF2 made the structures and vibrations, from starts that learned potentials proposed, and r²SCAN+rVV10, optB88-vdW and RPBE are single points on those structures. optB88-vdW is close kin to rev-vdW-DF2, so their agreement shows little, and RPBE has no dispersion, so it binds large fragments too weakly. A star marks what is adsorbed. Each fragment is alone in its cell on a clean face, where a film that grows is crowded and rough. Energies are electronic, with no zero-point energy unless they say so. The slab is Ru80, with its lowest 40 atoms held, in a cell of 1.35 nm² by 22.5 Å, with a dipole correction. Its k-mesh is 2×2 shifted for structures and 3×3 for energies, which are extrapolated from a Gaussian smearing of 0.2 eV. Each energy had a search for lower electronic states. rev-vdW-DF2's also tested for a magnet, and the other methods have spin only where it found one. Free molecules and solids were relaxed in rev-vdW-DF2 too, in cells and meshes of their own, and each method has one cutoff for them and the slab. Atoms count as bonded within 1.22 times the sum of their covalent radii plus 0.1 Å, and hollows of different stacking aren't told apart. Wavenumbers are with the slab held still, so by the reduced mass the stretch of a bond to one of its atoms is too low, by up to about half where that atom is much the lighter.", "search": "The learned potential PET-MAD relaxed 112 starts, which were made by docking it at random sites. It then tried 64 changes to the lowest. Another learned potential relaxed 144 more starts. DFT relaxed 5 of the proposed structures.", "known_errors": ["Against 9 binding energies of H, O and small molecules on Ru, Rh and Ir, derived from measurements, the mean absolute error was 0.33 eV (29% of the mean size) in rev-vdW-DF2, 0.49 (43%) in r²SCAN+rVV10, 0.33 (29%) in optB88-vdW and 0.29 (25%) in RPBE. In rev-vdW-DF2, all of them were too strong. RPBE's error is mostly that of NH₃ and two alkanes, which it binds too weakly or not at all. In rev-vdW-DF2, 7 differences between them of over 0.2 eV (0.61 on average) were 25% off, and 100% had the right sign. So rev-vdW-DF2 missed our pass mark (0.2 eV and 25%, with differences under 50% off and 85% right in sign). Trends between faces are barely tested. No measured case had a halogen, a precursor or a large ligand, or was on Mo or a compound.", "A random 75 early fragments were searched again, about three times as hard and from another seed. In rev-vdW-DF2 that found a state over 0.1 eV lower (3% of a mean formation energy) in 6 of them, by at most 0.8 eV. The larger ones among them had had about 50 to 65 starts on PET-MAD, where later ones have 112."], "first_starts_that_became_something_else_on_PET-MAD": {"CH2CHCHC* + H*": 1}, "formation_energy_eV": {"reaction": "4 CH4(g) → CH2CHCHCH* + 5.5 H2(g)", "rev-vdW-DF2": 2.52, "r²SCAN+rVV10": 2.73, "optB88-vdW": 2.73, "RPBE": 4.23, "range": "1.71 eV, 56% of their mean size (0.21 eV without RPBE)", "signs": "agree"}, "in_rev-vdW-DF2": {"bonded": "C to 3 Ru; H to 1 Ru; C to 2 Ru (×2); C to 1 Ru", "bonds_to_the_slab_Å": {"C1–Ru(s)": [2.08, 2.13, 2.18], "H2–Ru(s)": [1.81], "C3–Ru(s)": [2.34, 2.36], "C5–Ru(s)": [2.12], "C7–Ru(s)": [2.35, 2.47]}, "own_bonds_Å": {"C1–H2": 1.22, "C1–C3": 1.48, "C3–H4": 1.12, "C3–C5": 1.46, "C5–H6": 1.09, "C5–C7": 1.44, "C7–H8": 1.1, "C7–H9": 1.1}, "bader_charge_e": -0.77, "bader_charges_e": {"C1": -0.43, "H2": -0.01, "C3": -0.16, "H4": 0.03, "C5": -0.12, "H6": 0.05, "C7": -0.21, "H8": 0.05, "H9": 0.03}, "work_function_eV": {"clean": 4.87, "with_it": 4.5}, "d_band_centre_of_the_bonded_atoms_when_clean_eV": -1.43, "largest_move_of_a_slab_atom_Å": 0.12, "wavenumbers_cm-1": "121 164 246 286 312 351 435 488 500 606 664 743 813 876 902 1017 1080 1189 1252 1343 1385 1396 1848 2746 2947 3028 3045", "poses_and_their_eV_above_it_on_the_structures_mesh": [["C to 2 Ru; C to 1 Ru (×3)", -0.02], ["C to 3 Ru; H to 1 Ru; C to 2 Ru (×2); C to 1 Ru", 0.0], ["C to 3 Ru; C to 1 Ru (×3)", 0.05], ["C to 2 Ru; C to 1 Ru (×3)", 0.07], ["C to 2 Ru (×2); C to 1 Ru (×2)", 0.08]], "structure_Å": "C1 0.00 0.00 0.12; H2 -1.01 -0.07 0.80; C3 1.09 0.14 1.11; H4 1.11 1.11 1.68; C5 1.79 -0.93 1.81; H6 2.46 -0.60 2.61; C7 1.71 -2.34 1.55; H8 0.74 -2.75 1.21; H9 2.23 -2.96 2.29; Ru(s) 0.10 1.44 -1.45; Ru(s) 0.39 -1.30 -1.46; Ru(s) -2.01 -0.17 -0.71; Ru(s) 2.39 1.70 -0.11; Ru(s) 2.74 -1.01 -0.09; Ru(s) 2.93 -3.72 -0.11"}, "run_times": ["a search for a fragment's poses with the learned potential PET-MAD (89 atoms): 494 s on 16 vCPUs (AMD EPYC).", "relaxations with a learned potential, and not DFT (89 atoms): 20 s on one shared H100.", "rev-vdW-DF2 relaxation of a slab, 6 runs (80 to 89 atoms): 45 to 354 s each on 16 vCPUs (AMD EPYC, Intel Xeon).", "rev-vdW-DF2 single point on a slab, with a search for lower electronic states, 4 runs (80 to 89 atoms): 29 to 859 s each on 16 vCPUs (AMD EPYC, Intel Xeon).", "r²SCAN+rVV10 single point on a slab, with a search for lower electronic states, 2 runs (80 to 89 atoms): 156 to 363 s each on 16 vCPUs (AMD EPYC).", "optB88-vdW single point on a slab, with a search for lower electronic states, 2 runs (80 to 89 atoms): 54 to 73 s each on 16 vCPUs (AMD EPYC).", "RPBE single point on a slab, with a search for lower electronic states, 2 runs (80 to 89 atoms): 37 to 59 s each on 16 vCPUs (AMD EPYC).", "rev-vdW-DF2 force constants of an adsorbate by finite differences in the DFT code, 2 runs (89 atoms): 531 to 1,279 s each on 16 vCPUs (AMD EPYC, Intel Xeon)."]}